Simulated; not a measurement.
{"formula": "AlN", "crystal": "AlN", "space_group": "P6_3mc", "property": "how much a point defect lowers the lattice thermal conductivity", "of": {"defect": "C on Al's site", "site": "2b (0.3333, 0.6667, 0.0017)", "charge": 0, "unpaired_electrons": 1, "guest's_distance_from_that_site_in_r²SCAN_Å": 0.59, "masses_amu": {"C": 12.0, "Al": 27.0}, "1e20_per_cm3_as_percent_of_the_atoms": 0.1}, "series": ["Defects on Al's site in AlN, at a charge of 0, as scatterers of heat", "C on Al's site in AlN, at each charge, as a scatterer of heat", "C on Al's site in different crystals, at a charge of 0, as a scatterer of heat"], "method": {"programs": "VASP 6.6.1 for the forces, phono3py 4.13 for three-phonon scattering and the Boltzmann equation, FourPhonon 1.3 for four-phonon scattering, and our own scripts for the sum over the three lowest branches, isotope scattering (by Tamura's formula), relaxations, force constants and T-matrix", "steps": ["The defect's spin and starting structure were taken from a separate search of ours in VASP, among several structures. By that search's energies in r²SCAN, set against HSE06's band edges, this is its stable charge for Fermi levels from 3.87 to 4.11 eV above the valence-band top, in a gap of 5.6 eV.", "It was relaxed in r²SCAN in supercells of 72 and 192 sites, and from r²SCAN's structure in HSE06 and in PBEsol in 72, each at that method's own lattice constants, with its spin held. Since one k-point can distort a defect in the small supercell, r²SCAN relaxed it there with 3 symmetric ones, and the force that one alone then leaves was taken out of the other two methods' relaxations. Its distances and stretching constants are given for the large supercell in r²SCAN, and for the small one in the other two. ", "In each of those, force constants were calculated for the guest and its first neighbours, and for any far-moved or spin-bearing atoms and their neighbours, by moves of ±0.02 Å, with symmetry used for equivalent atoms. In r²SCAN's small supercell that was done for the nearest 18 atoms, out to about the second neighbours, and every method takes the outer ones' part from there. HSE06 and PBEsol take the change from the small supercell to the large one from r²SCAN. Further out, to about 9 Å, the change in the force constants comes from the defect's strain and the pure crystal's third-order constants.", "Each phonon's rate of scattering is the T-matrix's, which holds to all orders for one defect in an endless crystal (after Mingo and others, 2010). It's averaged over the defect's orientations, multiplied by the concentration, and added to the phonon's other rates. A rate that is given for a frequency is a weighted mean over the phonons within about 12% of it, each scaled to it as the fourth power (or within about 20% and as the square, for the pure crystal's). So near a sharp resonance it can be far from the rate at that very frequency. Mass and bonds interfere, so their separate parts don't add up to the whole. A resonance here is a frequency at which one scattering channel's phase shift rises through an odd multiple of π/2, where that channel scatters as strongly as it can. It may be sharp or very broad, and is counted only if the shift goes on by at least 0.1π before it falls back. The shifts are found with the crystal's spectrum smoothed over about 0.2% of its highest frequency, so a resonance that needs a sharper feature of that spectrum, such as a flat band's edge, isn't counted. In 200 tests on coarser grids of frequencies and wavevectors, 96% gave the same result within 3%. In the others the lowest resonance moved by up to 60%, or was found on only one grid.", "The pure crystal was relaxed in each method, at 0 K and with no thermal expansion. HSE06's was relaxed in r²SCAN with the hybrid's change in the forces and stress added, as found in a supercell of 72 atoms.", "Its harmonic force constants come from moving each atom by ±0.02 Å, in r²SCAN in a supercell of 192 atoms. HSE06's and PBEsol's are those, plus the method's own difference from r²SCAN in 72 atoms. Each supercell has one k-point, away from Γ, and a cutoff of 420 eV. The dipoles' long-range part has VASP's Born charges in PBEsol, and the electronic permittivity in r²SCAN from our DFT code. It's multiplied by 1.01 in HSE06 and 0.92 in PBEsol, as fitted to their distant force constants.", "Its third- and fourth-order constants were fitted to the forces in small, randomly shaken supercells, in r²SCAN and in PBEsol. HSE06 has no fit of its own. It takes r²SCAN's, with the third order multiplied by 0.99, the ratio of the two methods' cubic forces in one shaken supercell.", "The conductivity is the lattice's alone, with three-phonon, four-phonon and natural isotope scattering, and is a mean over directions unless one is named. Relaxation times were summed over a mesh of 10,625 wavevectors, except in the three lowest branches, which our own script summed over 6,000 distinct ones that crowd towards Γ. There the three- and four-phonon rates are interpolated, with the three-phonon ones near Γ calculated on meshes two and four times as fine. For longer waves than were calculated, both are taken to fall as the square of the frequency. What the full solution of the Boltzmann equation adds to the relaxation times' result was taken from a mesh of 2,025 wavevectors, and the tunnelling between branches was added."], "known_error": "This method missed our pass mark against measurements at 300 K. For 11 impurities that give few free carriers, r²SCAN's added thermal resistivity is typically off by a factor of 1.6, either way, where the mark was 1.5. The worst three are off by 2.5 to 3, and the conductivity itself typically by 22%. Of 21 pairs of their samples that differ clearly, 15 are in the right order. A twelfth impurity gave no result. The change in the force constants is cut off beyond the nearest atoms, in every method alike. Against r²SCAN's own forces for a frozen sound wave, on ten dopants, that put the bonds' part of the scattering off by about 10% in the middle of the acoustic band, and by a typical factor of 1.5 (2.7 at worst) at the lowest frequencies tested, either way. Against published calculations of 12 defects, r²SCAN's added resistivity is within 40% for nine. For three shallow dopants it's about two to four times smaller than theirs, which we haven't explained."}, "results": {"r²SCAN": {"mean_conductivity_at_300_K_W_per_m_K": {"pure": 339, "1e17 per cm³": 339, "1e18 per cm³": 335, "1e19 per cm³": 305, "1e20 per cm³": 191, "1e21 per cm³": 73.1}, "defects_per_cm3_that_lower_it_by": {"a tenth": 1e+19, "half": 1.4e+20}, "with_1e20_defects_per_cm3": {"fall_at_300_K_percent": 44, "added_thermal_resistivity_at_300_K_m_K_per_kW": 2.3, "conductivity_at_300_K_with_part_of_the_scattering_W_per_m_K": {"the change of mass alone": 294, "the change of the bonds alone": 179}, "other_conductivities_W_per_m_K": {"across c, at 300 K": {"pure": 347, "with_defects": 193}, "along c, at 300 K": {"pure": 324, "with_defects": 186}, "at 200 K": {"pure": 724, "with_defects": 304}, "at 400 K": {"pure": 219, "with_defects": 142}, "at 600 K": {"pure": 129, "with_defects": 95.9}, "with boundaries that limit free paths to 20 nm, at 300 K": {"pure": 36.8, "with_defects": 28.7}, "with boundaries that limit free paths to 100 nm, at 300 K": {"pure": 103, "with_defects": 61.9}, "with boundaries that limit free paths to 1000 nm, at 300 K": {"pure": 227, "with_defects": 117}}, "below_which_half_of_the_heat_is_carried_by_relaxation_times_at_300_K": {"frequency_THz": {"pure": 5.4}, "free_path_nm": {"pure": 280}}, "mean_scattering_rates_of_phonons_at_300_K_per_ns": {"2 THz": {"by_the_defects": 0.29, "by_their_mass_alone": 0.033, "by_their_bonds_alone": 0.28, "in_the_pure_crystal": 3.2}, "3 THz": {"by_the_defects": 1.5, "by_their_mass_alone": 0.16, "by_their_bonds_alone": 1.8, "in_the_pure_crystal": 7.0}, "4 THz": {"by_the_defects": 5.3, "by_their_mass_alone": 0.51, "by_their_bonds_alone": 74, "in_the_pure_crystal": 13}, "6 THz": {"by_the_defects": 85, "by_their_mass_alone": 2.7, "by_their_bonds_alone": 49, "in_the_pure_crystal": 32}, "8 THz": {"by_the_defects": 100, "by_their_mass_alone": 15, "by_their_bonds_alone": 94, "in_the_pure_crystal": 63}, "12 THz": {"by_the_defects": 120, "by_their_mass_alone": 57, "by_their_bonds_alone": 93, "in_the_pure_crystal": 150}}}, "lowest_resonance": {"frequency_THz": 5.8}, "the_guest's_neighbours": [{"to": "1 N", "distance_Å": 1.49, "stretching_constant_eV_per_Å2": 11.3}, {"to": "2 N", "distance_Å": 1.5, "stretching_constant_eV_per_Å2": 10.5}, {"to": "1 N", "distance_Å": 2.69, "stretching_constant_eV_per_Å2": 0.6}], "Al's_neighbours_in_the_pure_crystal": [{"to": "3 N", "distance_Å": 1.89, "stretching_constant_eV_per_Å2": 9.0}, {"to": "1 N", "distance_Å": 1.9, "stretching_constant_eV_per_Å2": 8.2}], "principal_stiffnesses_against_moving_that_atom_alone_eV_per_Å2": {"C": [2.7, 30.6, 31.9], "Al in the pure crystal": [20.8, 23.0, 23.0]}}, "HSE06": {"mean_conductivity_at_300_K_W_per_m_K": {"pure": 334, "1e17 per cm³": 334, "1e18 per cm³": 331, "1e19 per cm³": 302, "1e20 per cm³": 189, "1e21 per cm³": 71.6}, "defects_per_cm3_that_lower_it_by": {"a tenth": 1e+19, "half": 1.4e+20}, "with_1e20_defects_per_cm3": {"fall_at_300_K_percent": 43, "added_thermal_resistivity_at_300_K_m_K_per_kW": 2.3, "conductivity_at_300_K_with_part_of_the_scattering_W_per_m_K": {"the change of mass alone": 291, "the change of the bonds alone": 180}, "other_conductivities_W_per_m_K": {"across c, at 300 K": {"pure": 342, "with_defects": 192}, "along c, at 300 K": {"pure": 320, "with_defects": 185}, "at 200 K": {"pure": 712, "with_defects": 299}, "at 400 K": {"pure": 216, "with_defects": 141}, "at 600 K": {"pure": 127, "with_defects": 95.1}, "with boundaries that limit free paths to 20 nm, at 300 K": {"pure": 36.8, "with_defects": 28.5}, "with boundaries that limit free paths to 100 nm, at 300 K": {"pure": 102, "with_defects": 61.4}, "with boundaries that limit free paths to 1000 nm, at 300 K": {"pure": 224, "with_defects": 116}}, "below_which_half_of_the_heat_is_carried_by_relaxation_times_at_300_K": {"frequency_THz": {"pure": 5.3}, "free_path_nm": {"pure": 280}}, "mean_scattering_rates_of_phonons_at_300_K_per_ns": {"2 THz": {"by_the_defects": 0.31, "by_their_mass_alone": 0.034, "by_their_bonds_alone": 0.29, "in_the_pure_crystal": 3.3}, "3 THz": {"by_the_defects": 1.6, "by_their_mass_alone": 0.17, "by_their_bonds_alone": 1.6, "in_the_pure_crystal": 7.1}, "4 THz": {"by_the_defects": 5.6, "by_their_mass_alone": 0.52, "by_their_bonds_alone": 7.3, "in_the_pure_crystal": 14}, "6 THz": {"by_the_defects": 61, "by_their_mass_alone": 2.7, "by_their_bonds_alone": 64, "in_the_pure_crystal": 32}, "8 THz": {"by_the_defects": 110, "by_their_mass_alone": 16, "by_their_bonds_alone": 98, "in_the_pure_crystal": 65}, "12 THz": {"by_the_defects": 130, "by_their_mass_alone": 57, "by_their_bonds_alone": 97, "in_the_pure_crystal": 150}}}, "lowest_resonance": {"frequency_THz": 6.5}, "the_guest's_neighbours": [{"to": "1 N", "distance_Å": 1.48, "stretching_constant_eV_per_Å2": 13.0}, {"to": "2 N", "distance_Å": 1.49, "stretching_constant_eV_per_Å2": 12.2}, {"to": "1 N", "distance_Å": 2.75, "stretching_constant_eV_per_Å2": 0.3}], "Al's_neighbours_in_the_pure_crystal": [{"to": "3 N", "distance_Å": 1.89, "stretching_constant_eV_per_Å2": 8.8}, {"to": "1 N", "distance_Å": 1.9, "stretching_constant_eV_per_Å2": 7.9}], "principal_stiffnesses_against_moving_that_atom_alone_eV_per_Å2": {"C": [3.8, 34.0, 35.3], "Al in the pure crystal": [20.6, 22.8, 22.8]}}, "PBEsol": {"mean_conductivity_at_300_K_W_per_m_K": {"pure": 308, "1e17 per cm³": 308, "1e18 per cm³": 305, "1e19 per cm³": 277, "1e20 per cm³": 171, "1e21 per cm³": 63.7}, "defects_per_cm3_that_lower_it_by": {"a tenth": 9.8e+18, "half": 1.3e+20}, "with_1e20_defects_per_cm3": {"fall_at_300_K_percent": 45, "added_thermal_resistivity_at_300_K_m_K_per_kW": 2.6, "conductivity_at_300_K_with_part_of_the_scattering_W_per_m_K": {"the change of mass alone": 268, "the change of the bonds alone": 164}, "other_conductivities_W_per_m_K": {"across c, at 300 K": {"pure": 314, "with_defects": 173}, "along c, at 300 K": {"pure": 297, "with_defects": 168}, "at 200 K": {"pure": 644, "with_defects": 263}, "at 400 K": {"pure": 201, "with_defects": 129}, "at 600 K": {"pure": 118, "with_defects": 87.6}, "with boundaries that limit free paths to 20 nm, at 300 K": {"pure": 35.5, "with_defects": 27.5}, "with boundaries that limit free paths to 100 nm, at 300 K": {"pure": 97.6, "with_defects": 58.4}, "with boundaries that limit free paths to 1000 nm, at 300 K": {"pure": 211, "with_defects": 109}}, "below_which_half_of_the_heat_is_carried_by_relaxation_times_at_300_K": {"frequency_THz": {"pure": 5.2}, "free_path_nm": {"pure": 260}}, "mean_scattering_rates_of_phonons_at_300_K_per_ns": {"2 THz": {"by_the_defects": 0.36, "by_their_mass_alone": 0.039, "by_their_bonds_alone": 0.34, "in_the_pure_crystal": 3.7}, "3 THz": {"by_the_defects": 1.9, "by_their_mass_alone": 0.19, "by_their_bonds_alone": 1.9, "in_the_pure_crystal": 7.8}, "4 THz": {"by_the_defects": 6.9, "by_their_mass_alone": 0.6, "by_their_bonds_alone": 8.9, "in_the_pure_crystal": 15}, "6 THz": {"by_the_defects": 80, "by_their_mass_alone": 3.3, "by_their_bonds_alone": 83, "in_the_pure_crystal": 36}, "8 THz": {"by_the_defects": 110, "by_their_mass_alone": 19, "by_their_bonds_alone": 100, "in_the_pure_crystal": 70}, "12 THz": {"by_the_defects": 120, "by_their_mass_alone": 62, "by_their_bonds_alone": 92, "in_the_pure_crystal": 180}}}, "lowest_resonance": {"frequency_THz": 6.2}, "the_guest's_neighbours": [{"to": "1 N", "distance_Å": 1.47, "stretching_constant_eV_per_Å2": 12.5}, {"to": "2 N", "distance_Å": 1.48, "stretching_constant_eV_per_Å2": 11.8}, {"to": "1 N", "distance_Å": 2.72, "stretching_constant_eV_per_Å2": -0.1}], "Al's_neighbours_in_the_pure_crystal": [{"to": "3 N", "distance_Å": 1.89, "stretching_constant_eV_per_Å2": 8.8}, {"to": "1 N", "distance_Å": 1.9, "stretching_constant_eV_per_Å2": 7.9}], "principal_stiffnesses_against_moving_that_atom_alone_eV_per_Å2": {"C": [4.2, 32.7, 33.9], "Al in the pure crystal": [19.6, 21.8, 21.8]}}}, "agreement": "At 300 K, 1e20 of these defects per cm³ lower the mean conductivity by 44% in r²SCAN, 43% in HSE06 and 45% in PBEsol. So the methods agree closely on the added resistivity, whose largest value is 1.14 times the smallest. Beside that of the Al that it replaces, the guest's mean stiffness is 3% lower in r²SCAN, 10% higher in HSE06 and 12% higher in PBEsol, so they disagree on that change's sign. In every method the change of the bonds alone scatters more than that of mass. The lowest resonance is at 5.8 THz in r²SCAN, 6.5 THz in HSE06 and 6.2 THz in PBEsol.", "structure": {"host": {"cell_in_Å": {"r²SCAN": {"a": 3.105, "c": 4.976}, "HSE06": {"a": 3.104, "c": 4.975}, "PBEsol": {"a": 3.113, "c": 4.982}}, "sites_in_r²SCAN": [["Al", "2b", 0.3333, 0.6667, 0.0017], ["N", "2b", 0.3333, 0.6667, 0.3833]], "starting_structure": "a measured one from the Crystallography Open Database"}, "the_guest's_place_in_r²SCAN_as_fractions_of_the_cell": [0.54, 0.77, 0.043], "nearby_atoms_in_r²SCAN_in_Å_from_the_guest_with_x_along_a_and_y_in_the_plane_of_a_and_b": [["C", 0.0, 0.0, 0.0], ["N", -0.36, -0.21, 1.43], ["N", 0.92, -0.97, -0.67], ["N", -0.38, 1.29, -0.67], ["Al", 2.63, -0.22, -0.17], ["Al", 1.12, 2.39, -0.17], ["N", -2.21, -1.28, -0.84], ["Al", 1.12, -1.16, 2.26], ["Al", -0.44, 1.55, 2.26], ["Al", 1.0, -1.13, -2.65], ["Al", -0.48, 1.43, -2.65], ["Al", -2.03, 2.32, -0.18], ["Al", 0.99, -2.91, -0.18], ["Al", -2.0, -1.16, 2.1], ["N", 2.66, -0.26, 1.71], ["N", 1.11, 2.43, 1.71], ["N", 2.66, 1.54, -0.79], ["N", -0.53, -0.31, -3.29]]}, "notes": {"on all the methods": ["These values are for this defect alone, spread at random, with no clusters or precipitates. The higher concentrations may be far more than the crystal can dissolve.", "Scattering by the defect's spin, or by its hopping between equivalent distortions, is left out.", "In r²SCAN the guest has moved 0.6 Å off the site of the Al that it replaces, so it isn't a plain substitution.", "Spin–orbit coupling is left out.", "In r²SCAN, the added resistivity at 1e20 per cm³ changes by 1.7% without the finest mesh of wavevectors, by relaxation times, and by 1.5% if the second neighbours' own force constants come from the strain alone.", "The pure crystal's own force constants and scattering rates were calculated once beforehand, in 203 core-hours, which the runs below leave out."]}, "run_times": ["r²SCAN relaxation in VASP, 3 runs (72 to 192 atoms): 783 to 2,047 s each on 32 vCPUs (AMD EPYC).", "r²SCAN relaxation in VASP (72 atoms): 125 s on 16 vCPUs (AMD EPYC).", "r²SCAN force constants in VASP, 3 runs (72 atoms): 901 to 2,402 s each on 16 vCPUs (AMD EPYC, Intel Xeon).", "the change in the force constants, and the supercell's stability, 4 runs: 1 to 3 s each on 4 vCPUs (AMD EPYC, Intel Xeon).", "r²SCAN force constants in VASP, 4 runs (192 atoms): 1,327 to 3,235 s each on 32 vCPUs (AMD EPYC, Intel Xeon).", "the T-matrix, and the Boltzmann equation in phono3py, 3 runs: 221 to 231 s each on 16 vCPUs (Intel Xeon).", "the scattering's phase shifts, for any resonances, 3 runs: 55 to 102 s each on 16 vCPUs (AMD EPYC, Intel Xeon).", "HSE06 relaxation in VASP (72 atoms): 1,248 s on 16 vCPUs (Intel Xeon).", "HSE06 single point, with the orbitals' phases, in VASP (72 atoms): 289 s on 16 vCPUs (AMD EPYC).", "HSE06 force constants in VASP, 2 runs (72 atoms): 1,675 to 1,803 s each on 16 vCPUs (AMD EPYC).", "PBEsol relaxation in VASP (72 atoms): 417 s on 16 vCPUs (AMD EPYC).", "PBEsol force constants in VASP (72 atoms): 784 s on 16 vCPUs (Intel Xeon)."]}